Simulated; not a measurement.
{"formula": "C21H16NOP", "space_group": "P-1", "property": "electric field gradients and quadrupole couplings", "method": {"name": "r²SCAN+rVV10", "program": "dft", "known_error": "In our tests on 74 crystals, 83 quadrupole couplings of various elements lay typically 10% from the measured ones, and within 25% four times in five, though small ones can be far off."}, "notes": ["The gradients are for atoms at rest. Vzz is the tensor's principal value of largest size. A coupling is the size of eQVzz/h, for the isotope's tabulated quadrupole moment Q (Stone, IAEA, INDC(NDS)-0833, 2021). A site's number counts its element's sites in the structure's order.", "Our tests had no ²H, and no ¹⁴N in a molecule. Where water or a CH₃, NH₃ or NH₄ group turns, a measured coupling is an average, and can be far smaller.", "The remaining notes are on the crystal's structure and ground state.", "In a crystal of molecules, the gap in r²SCAN+rVV10 was typically 35 to 45% narrower than by G₀W₀ in our tests."], "caution": "Some of these results are doubtful; see the notes after them.", "values": {"sites": {"C1": {"Vzz_1e21_V_per_m2": 3.11, "asymmetry": 0.2}, "C2": {"Vzz_1e21_V_per_m2": 2.75, "asymmetry": 0.22}, "C3": {"Vzz_1e21_V_per_m2": 2.7, "asymmetry": 0.35}, "C4": {"Vzz_1e21_V_per_m2": 2.19, "asymmetry": 0.3}, "C5": {"Vzz_1e21_V_per_m2": 3.68, "asymmetry": 0.27}, "C6": {"Vzz_1e21_V_per_m2": 2.35, "asymmetry": 0.57}, "C7": {"Vzz_1e21_V_per_m2": 3.09, "asymmetry": 0.1}, "C8": {"Vzz_1e21_V_per_m2": 2.53, "asymmetry": 0.46}, "C9": {"Vzz_1e21_V_per_m2": 2.03, "asymmetry": 0.3}, "C10": {"Vzz_1e21_V_per_m2": 2.74, "asymmetry": 0.17}, "C11": {"Vzz_1e21_V_per_m2": -2.88, "asymmetry": 0.49}, "C12": {"Vzz_1e21_V_per_m2": 2.31, "asymmetry": 0.55}, "C13": {"Vzz_1e21_V_per_m2": 2.99, "asymmetry": 0.13}, "C14": {"Vzz_1e21_V_per_m2": 2.93, "asymmetry": 0.11}, "C15": {"Vzz_1e21_V_per_m2": 3.24, "asymmetry": 0.03}, "C16": {"Vzz_1e21_V_per_m2": 3.04, "asymmetry": 0.14}, "C17": {"Vzz_1e21_V_per_m2": 2.95, "asymmetry": 0.86}, "C18": {"Vzz_1e21_V_per_m2": 3.12, "asymmetry": 0.12}, "C19": {"Vzz_1e21_V_per_m2": 3.03, "asymmetry": 0.12}, "C20": {"Vzz_1e21_V_per_m2": 3.18, "asymmetry": 0.06}, "C21": {"Vzz_1e21_V_per_m2": 3.27, "asymmetry": 0.05}, "H1": {"Vzz_1e21_V_per_m2": 2.81, "asymmetry": 0.04, "isotope": "2H", "quadrupole_coupling_size_MHz": 0.194, "highest_NQR_line_MHz": 0.147}, "H2": {"Vzz_1e21_V_per_m2": 2.84, "asymmetry": 0.06, "isotope": "2H", "quadrupole_coupling_size_MHz": 0.196, "highest_NQR_line_MHz": 0.15}, "H3": {"Vzz_1e21_V_per_m2": 2.82, "asymmetry": 0.06, "isotope": "2H", "quadrupole_coupling_size_MHz": 0.195, "highest_NQR_line_MHz": 0.149}, "H4": {"Vzz_1e21_V_per_m2": 2.87, "asymmetry": 0.07, "isotope": "2H", "quadrupole_coupling_size_MHz": 0.198, "highest_NQR_line_MHz": 0.152}, "H5": {"Vzz_1e21_V_per_m2": 2.86, "asymmetry": 0.07, "isotope": "2H", "quadrupole_coupling_size_MHz": 0.198, "highest_NQR_line_MHz": 0.152}, "H6": {"Vzz_1e21_V_per_m2": 2.82, "asymmetry": 0.06, "isotope": "2H", "quadrupole_coupling_size_MHz": 0.195, "highest_NQR_line_MHz": 0.149}, "H7": {"Vzz_1e21_V_per_m2": 2.9, "asymmetry": 0.06, "isotope": "2H", "quadrupole_coupling_size_MHz": 0.201, "highest_NQR_line_MHz": 0.153}, "H8": {"Vzz_1e21_V_per_m2": 2.81, "asymmetry": 0.09, "isotope": "2H", "quadrupole_coupling_size_MHz": 0.194, "highest_NQR_line_MHz": 0.15}, "H9": {"Vzz_1e21_V_per_m2": 2.87, "asymmetry": 0.06, "isotope": "2H", "quadrupole_coupling_size_MHz": 0.198, "highest_NQR_line_MHz": 0.152}, "H10": {"Vzz_1e21_V_per_m2": 2.88, "asymmetry": 0.06, "isotope": "2H", "quadrupole_coupling_size_MHz": 0.199, "highest_NQR_line_MHz": 0.152}, "H11": {"Vzz_1e21_V_per_m2": 2.88, "asymmetry": 0.05, "isotope": "2H", "quadrupole_coupling_size_MHz": 0.199, "highest_NQR_line_MHz": 0.152}, "H12": {"Vzz_1e21_V_per_m2": 2.35, "asymmetry": 0.23, "isotope": "2H", "quadrupole_coupling_size_MHz": 0.162, "highest_NQR_line_MHz": 0.131}, "H13": {"Vzz_1e21_V_per_m2": 2.85, "asymmetry": 0.06, "isotope": "2H", "quadrupole_coupling_size_MHz": 0.197, "highest_NQR_line_MHz": 0.15}, "H14": {"Vzz_1e21_V_per_m2": 2.94, "asymmetry": 0.05, "isotope": "2H", "quadrupole_coupling_size_MHz": 0.203, "highest_NQR_line_MHz": 0.155}, "H15": {"Vzz_1e21_V_per_m2": 2.87, "asymmetry": 0.07, "isotope": "2H", "quadrupole_coupling_size_MHz": 0.198, "highest_NQR_line_MHz": 0.152}, "H16": {"Vzz_1e21_V_per_m2": 2.86, "asymmetry": 0.06, "isotope": "2H", "quadrupole_coupling_size_MHz": 0.197, "highest_NQR_line_MHz": 0.151}, "P": {"Vzz_1e21_V_per_m2": -12.6, "asymmetry": 0.03}, "O": {"Vzz_1e21_V_per_m2": -13.2, "asymmetry": 0.61, "isotope": "17O", "quadrupole_coupling_size_MHz": 8.15, "highest_NQR_line_MHz": 2.3}, "N": {"Vzz_1e21_V_per_m2": -4.91, "asymmetry": 0.63, "Vzz_axis": "at 88° to the line to its nearest atom, an H", "isotope": "14N", "quadrupole_coupling_size_MHz": 2.43, "highest_NQR_line_MHz": 2.2}}}, "structure": {"cell": {"a": 9.019, "b": 9.707, "c": 10.463, "alpha": 116.76, "beta": 94.25, "gamma": 95.57}, "sites": [["C", "2i", 0.0286, 0.4472, 0.2767], ["C", "2i", 0.0417, 0.5783, 0.2561], ["C", "2i", 0.0686, 0.3224, 0.7059], ["C", "2i", 0.0942, 0.5899, 0.6642], ["C", "2i", 0.1152, 0.7245, 0.6418], ["C", "2i", 0.1295, 0.8644, 0.2189], ["C", "2i", 0.1655, 0.7831, 0.0788], ["C", "2i", 0.1785, 0.223, 0.9077], ["C", "2i", 0.1896, 0.355, 0.644], ["C", "2i", 0.1851, 0.1224, 0.9701], ["C", "2i", 0.2029, 0.4879, 0.623], ["C", "2i", 0.2353, 0.7539, 0.5826], ["C", "2i", 0.2453, 0.953, 0.3319], ["C", "2i", 0.2692, 0.3685, 0.9757], ["C", "2i", 0.279, 0.1669, 0.0976], ["C", "2i", 0.3144, 0.7888, 0.053], ["C", "2i", 0.3458, 0.6491, 0.539], ["C", "2i", 0.3643, 0.4126, 0.103], ["C", "2i", 0.3693, 0.3119, 0.164], ["C", "2i", 0.3944, 0.9574, 0.3061], ["C", "2i", 0.4293, 0.8749, 0.1665], ["H", "2i", 0.0316, 0.8032, 0.6714], ["H", "2i", 0.0771, 0.7137, -0.0099], ["H", "2i", 0.1135, 0.3706, 0.2464], ["H", "2i", 0.1377, 0.604, 0.2103], ["H", "2i", 0.1163, 0.0084, 0.9191], ["H", "2i", 0.2176, 0.0176, 0.4406], ["H", "2i", 0.251, 0.8551, 0.5641], ["H", "2i", 0.2761, 0.2798, 0.6126], ["H", "2i", 0.2653, 0.4488, 0.9301], ["H", "2i", 0.282, 0.0889, 0.1455], ["H", "2i", 0.3411, 0.7261, -0.0562], ["H", "2i", 0.403, 0.4469, 0.5368], ["H", "2i", 0.4324, 0.5269, 0.1555], ["H", "2i", 0.4418, 0.3462, 0.2637], ["H", "2i", 0.4822, 0.0288, 0.3949], ["H", "2i", 0.4549, 0.1205, 0.8545], ["P", "2i", 0.0605, 0.1487, 0.7335], ["O", "2i", 0.459, 0.6703, 0.4847], ["N", "2i", 0.3215, 0.5206, 0.5616]], "relaxed_in": "r²SCAN+rVV10", "starting_structure": "a measured one from the Crystallography Open Database"}, "ground_state": {"method": "r²SCAN+rVV10", "program": "dft", "energy_above_hull_meV_per_atom": 197, "magnetic_order": "none"}, "notes_on_the_results": {"notes": ["By Löwdin's projections, N's p orbital along the axis of Vzz holds 1.52 electrons, and the two across it 1.26 each on average. These counts move charge from anions to cations, so they compare only between sites with like neighbours, and to about 0.03 electron. In our tests such counts followed large changes of a gradient, but not always those of about 10%.", "Where the asymmetry is near 1, Vzz's sign and axis say little.", "The remaining notes are on the crystal's structure and ground state.", "Its volume ends 5% smaller than in the measured structure from which it began. The calculation leaves out thermal and zero-point expansion."]}, "run_times": {"this_property": ["r²SCAN+rVV10 single point with electric field gradients (80 atoms, 60 k-points): 59 s on 16 vCPUs (Intel Xeon).", "r²SCAN+rVV10 single point (80 atoms, 60 k-points): 50 s on 16 vCPUs (AMD EPYC).", "Together these used 29 vCPU-minutes."]}}